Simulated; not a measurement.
{"formula": "Sr2MnZn2As2O2", "space_group": "I4/mmm", "property": "altermagnetism and spin splitting", "method": {"name": "r²SCAN", "program": "dft", "known_error": "Its classing of a given order agreed with a second analysis for all 137 antiferromagnets in our tests, so it is as sure as the calculated order and structure."}, "notes": ["The remaining notes are on the crystal's structure and ground state.", "r²SCAN can give a metal moments that are too large, or that the real one lacks, and can choose the wrong order."], "values": {"is_altermagnet": false, "largest_spin_moment_within_a_sphere_μB": 3.92}, "structure": {"cell": {"a": 4.136, "c": 18.596}, "sites": [["Sr", "4e", 0, 0, 0.4124], ["Mn", "2a", 0, 0, 0], ["Zn", "4d", 0, 0.5, 0.25], ["As", "4e", 0, 0, 0.1692], ["O", "4c", 0, 0.5, 0]], "relaxed_in": "r²SCAN", "starting_structure": "a calculated one from the Materials Project"}, "ground_state": {"method": "r²SCAN", "program": "dft", "energy_above_hull_meV_per_atom": 10, "magnetic_order": "antiferromagnetic"}, "notes_on_the_results": {"notes": ["In the calculated order, spins are parallel out to 9.25 Å, and opposed in all of the Mn–Mn pairs at 9.75 Å and in all at 11.37 Å. The real crystal's pattern can be another.", "It isn't an altermagnet, since a translation takes one spin's atoms to the other's, which makes the two spins' bands the same at every k-point. None of the orders that were searched is one."]}}